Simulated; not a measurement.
{"material": "amorphous Al₄₆Si₄₀Ta₁₄ oxynitride with 13% N", "family": "silicate, aluminate and oxynitride glasses", "design": {"Al": 46, "Mg": 0, "Sr": 0, "La": 0, "Y": 0, "Sc": 0, "Ta": 14, "Ti": 0, "nitrogen": 13}, "nominal_atomic_percent": {"Al": 16.86, "Si": 14.66, "Ta": 5.13, "O": 55.1, "N": 8.23}, "method": "A learned potential (a NEP fitted to r²SCAN) cooled 16 melts of about 401 atoms from 3625 K at 7 K/ps in LAMMPS. Anions were kept from pairing in the melts, and any percentage of N in the name is of the anions. The densities and neighbours are the potential's, at 300 K, over the 16 that stayed amorphous. The mean coordination counts the anions around a cation, which lie within 2.4 Å of Al, 2.1 Å of Si and 2.6 Å of Ta, or 0.1 Å more for nitrogen. The neighbours are counted in the same way. The rest are means over small cells, which the potential quenched faster. r²SCAN in the DFT code relaxed the atoms without spin, in a cell whose volume the potential had set, and HSE06 was run on the result. A gap lies between a cell's highest filled and lowest empty levels at Γ, so tail and defect states count. The formation energy is from the elements' crystals and O₂ and N₂ molecules, with no correction. The quench is many orders of magnitude faster than any real melt's, and the glass has no hydrogen or pores, so a deposited film may be denser or lighter. This composition may crystallise, unmix or lose nitrogen when it is really melted.", "check_against_measurements": {"summary": "This method's density was compared with 56 measurements on bulk silicate, aluminate and oxynitride glasses, of which 23 were new after the potential's last refit. It was 4% low on average and 11% low at worst, in the only glass with Ta, and a change between two glasses was off by 3.7% (root mean square). Only one glass had Ti, and every one with nitrogen also had Mg, Sr, Sc, Y or La. The number density is the same quantity over the known mean mass, so it has the same errors. No deposited film was compared, and nor was any gap, formation energy or coordination number.", "properties": {"density": {"bar": "met", "least_change_taken_as_resolved": "8%"}, "number density": {"bar": "met", "least_change_taken_as_resolved": "8%"}}}, "density_g_per_cm3": {"mean": 3.493, "standard_error": 0.017}, "atoms_per_nm3": {"mean": 75.336, "standard_error": 0.374}, "mean_coordination": {"mean": 4.288, "standard_error": 0.011}, "formation_energy_ev_per_atom": {"mean": -2.726, "standard_error": 0.015}, "r2scan_gap_ev": {"mean": 3.288, "standard_error": 0.103}, "hse06_gap_ev": {"mean": 4.287, "standard_error": 0.111}, "each_glass_density_g_per_cm3": [3.591, 3.582, 3.421, 3.437, 3.554, 3.467, 3.485, 3.542, 3.476, 3.425, 3.409, 3.418, 3.469, 3.577, 3.582, 3.457], "neighbours": {"Al": {"O": {"number": 3.796, "distance_angstrom": 1.813}, "N": {"number": 0.48, "distance_angstrom": 1.88}}, "Si": {"O": {"number": 3.246, "distance_angstrom": 1.637}, "N": {"number": 0.759, "distance_angstrom": 1.719}}, "Ta": {"O": {"number": 4.003, "distance_angstrom": 1.994}, "N": {"number": 1.137, "distance_angstrom": 1.999}}}, "small_cells": {"asked": 6, "relaxed": 6, "with_hse06": 6, "whose_relaxation_ended_early": 0, "with_crystalline_order": 0}, "run_times": ["a learned potential's quench at 7 K/ps in LAMMPS, 4 melts to a run, 4 runs (398 to 401 atoms): 3,099 to 4,263 s each on 4 vCPUs (AMD EPYC).", "a learned potential's quench of 6 small cells in LAMMPS (79 atoms): 215 s on 4 vCPUs (AMD EPYC).", "r²SCAN relaxation, 6 runs (79 to 82 atoms): 49 to 113 s each on 16 vCPUs (Intel Xeon).", "r²SCAN single point, 6 runs (79 to 82 atoms): 7 to 15 s each on 16 vCPUs (AMD EPYC, Intel Xeon).", "HSE06 single point, 6 runs (79 to 82 atoms): 20 to 31 s each on 16 vCPUs (Intel Xeon)."]}